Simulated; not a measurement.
{"formula": "Y2SnSe4", "space_group": "C2/m", "property": "lattice thermal conductivity", "of": {"temperature_K": 300}, "method": {"name": "the phonons' Boltzmann equation with three-phonon, four-phonon and isotope scattering, and wave-like tunnelling between branches, on forces from r²SCAN+rVV10", "program": "The DFT code, phono3py 4.13 and FourPhonon 1.3, with our own scripts for the force constants", "known_error": "In our test of r²SCAN near 300 K on 7 crystals with such strongly damped phonons, it was typically a factor of 1.4 from the measured value, and mostly too low."}, "notes": ["The crystal is taken as perfectly ordered, and any mixing of its elements on one kind of site, as in a solid solution, would usually lower the conductivity, and greatly if their masses differ widely.", "The conductivity is a mean over directions, for the perfect lattice as it is at 0 K, whether or not that survives to this temperature.", "The force constants were fitted to the forces in 206 randomly displaced supercells, with Born charges found by perturbation theory with r²SCAN.", "The strongest bonds set the cubic forces' share, which says little of a loosely held atom.", "The carriers' medians are weighted by the heat that each mode carries, and that of the free path needn't be the product of the other two. These medians follow whichever modes still carry the heat, so more scattering can raise them.", "Branches are counted from the lowest at each wavevector.", "The phonons' mesh has 1,530 wavevectors, and a listed mode's share of the heat is that of all its equivalent wavevectors together. The modes nearest Γ also stand for the longer waves that the mesh misses, so their shares, and those of the lowest frequencies, depend on the mesh.", "Tunnelling between branches is in the conductivity, and is left out of the shares of the heat and of the medians.", "An element's sites are numbered in the order in which the structure lists them.", "Wavevectors q are in the reciprocal axes of the conventional cell.", "The values leave out spin–orbit coupling."], "caution": "Some of these results are doubtful; see the notes after them.", "structure": {"cell": {"a": 15.382, "b": 4.127, "c": 7.139, "beta": 115.51}, "sites": [["Y", "4i", 0.2691, 0, 0.2793], ["Sn", "2a", 0, 0, 0], ["Se", "4i", 0.1291, 0, 0.4522], ["Se", "4i", 0.3577, 0, 0.0036]], "relaxed_in": "r²SCAN+rVV10", "starting_structure": "a calculated one from the Alexandria database"}, "values": {"conductivity_W_per_m_K": 1.1, "conductivity_by_axis_W_per_m_K": {"a": 0.89, "b": 1.4, "c": 0.96}, "principal_conductivities_W_per_m_K": [0.87, 1.1, 1.4], "isotopically_pure_conductivity_W_per_m_K": 1.1, "conductivity_in_100_nm_grains_W_per_m_K": 0.91, "conductivity_by_axis_within_one_100_nm_grain_W_per_m_K": {"a": 0.73, "b": 1.2, "c": 0.76}, "frequency_below_which_heat_is_carried_in_100_nm_grains_cm-1": {"50%": 44, "90%": 164}, "percent_of_heat_by_the_lowest_three_branches_in_100_nm_grains": 61, "lattice_thermal_diffusivity_mm2_per_s": 0.8, "isochoric_heat_capacity_MJ_per_m3_K": 1.37, "heat_carriers": {"median_free_path_nm": 9.6, "median_speed_km_per_s": 1.8, "median_lifetime_ps": 5.3, "percent_of_heat_capacity_that_carries_half_the_heat": 1.4}, "frequency_below_which_heat_is_carried_cm-1": {"50%": 35, "90%": 127}, "percent_of_heat_by_frequency_cm-1": {"0 to 20": 22, "20 to 40": 33, "40 to 60": 14, "60 to 80": 9, "80 to 100": 6, "100 to 120": 5, "120 to 140": 2, "140 to 160": 1, "160 to 180": 3, "180 to 200": 3, "over 200": 2}, "percent_of_heat_by_branch": {"1": 18, "2": 29, "3": 22, "4": 5, "5": 3, "6": 3, "7 to 21": 21}, "modes_that_carry_the_most_heat": [{"branch": 3, "at": "q = (1/5, 0, −1/9)", "equivalent_wavevectors": 2, "frequency_cm-1": 21, "speed_km_per_s": 3.8, "lifetime_ps": 30, "percent_of_heat": 2.4}, {"branch": 2, "at": "q = (0, 1/17, 0)", "equivalent_wavevectors": 2, "frequency_cm-1": 10, "speed_km_per_s": 2.0, "lifetime_ps": 100, "percent_of_heat": 2.1}, {"branch": 3, "at": "q = (0, 1/17, 0)", "equivalent_wavevectors": 2, "frequency_cm-1": 20, "speed_km_per_s": 4.1, "lifetime_ps": 23, "percent_of_heat": 2.0}, {"branch": 2, "at": "q = (1/5, 0, −1/9)", "equivalent_wavevectors": 2, "frequency_cm-1": 11, "speed_km_per_s": 1.9, "lifetime_ps": 97, "percent_of_heat": 1.9}, {"branch": 2, "at": "q = (1/5, 1/17, 0)", "equivalent_wavevectors": 4, "frequency_cm-1": 16, "speed_km_per_s": 2.3, "lifetime_ps": 41, "percent_of_heat": 1.8}, {"branch": 3, "at": "q = (1/5, 1/17, −1/9)", "equivalent_wavevectors": 4, "frequency_cm-1": 28, "speed_km_per_s": 3.7, "lifetime_ps": 14, "percent_of_heat": 1.7}, {"branch": 3, "at": "q = (1/5, 0, 0)", "equivalent_wavevectors": 2, "frequency_cm-1": 17, "speed_km_per_s": 3.6, "lifetime_ps": 24, "percent_of_heat": 1.5}, {"branch": 3, "at": "q = (0, 0, 1/9)", "equivalent_wavevectors": 2, "frequency_cm-1": 23, "speed_km_per_s": 4.0, "lifetime_ps": 17, "percent_of_heat": 1.5}], "heat_capacity_weighted_anharmonic_linewidth_percent_of_frequency": 4.9, "cubic_forces_at_classical_thermal_displacements_percent_of_harmonic": 21, "four_phonon_percent_of_heat_carrying_phonons_scattering": 13, "tunnelling_percent_of_conductivity": 17}, "ground_state": {"method": "r²SCAN+rVV10", "program": "dft", "energy_above_hull_meV_per_atom": 70, "magnetic_order": "none"}, "notes_on_the_results": {"notes": ["The direction of the lowest principal value lies 18° from a.", "The conductivity would be 14% higher without four-phonon scattering, and unchanged in the relaxation-time approximation.", "Our own correction for the longest sound waves, which phono3py's mesh samples poorly, gives 9% of the conductivity.", "The grains' walls are taken to scatter every phonon. The conductivity in grains includes 0.18 W/(m K) of tunnelling, which was calculated again with the walls' scattering added to the modes' widths. The values by axis within one grain include tunnelling.", "Tunnelling isn't calculated again for the mean values without four-phonon scattering and with one isotope of each element, but is held at 0.18 W/(m K).", "By the fitted force constants, the lowest optical mode at Γ is 43 cm⁻¹, moving the atoms mostly along b, with 80% of its kinetic energy on Sn, 10% on Se and 10% on Y; and the lowest mode of the waves that double the cell, at q = (0, 0, 1/2), is 22 cm⁻¹, with 50% of its kinetic energy on Se (34% on Se2 and 16% on Se1), 26% on Sn and 24% on Y. Under 40 cm⁻¹ the fit can be off by tens of cm⁻¹, and can hide a weak instability. A mode can be low because its atoms are heavy, so these shares needn't show which atom is held most loosely.", "At 300 K its phonons are strongly damped. Heat then also shifts their frequencies, which is left out, and can change the value by a third or more.", "A separate calculation of its harmonic spectrum, by frozen waves, found no imaginary mode at its own wavevectors.", "The remaining notes are on the crystal's structure and ground state.", "At its size, the gap in r²SCAN+rVV10 is typically 20 to 40% too narrow, by our tests, and can be under half the real one."]}, "run_times": {"this_property": ["Drawing of randomly displaced supercells: 2 s on 4 vCPUs (AMD EPYC).", "r²SCAN+rVV10 single point, 146 runs: from 5 s (28 atoms, 2×2×2 k-mesh) to 26 s (35 atoms, 24 k-points) on 16 vCPUs, summing to 26 min.", "r²SCAN+rVV10 single point, 64 runs: from 12 s (21 atoms, 2×2×2 k-mesh) to 29 s (35 atoms, 4 k-points) on 4 vCPUs (AMD EPYC), summing to 21 min.", "r²SCAN DFPT permittivity and Born charges with their ground state (7 atoms, 135 k-points, further k-points of its own for the field's response): 24 s on 16 vCPUs (AMD EPYC).", "phono3py and FourPhonon, phonon Boltzmann transport with three-phonon scattering and randomly sampled four-phonon processes, after a fit of force constants to given forces (7 atoms, 1,530 three-phonon q-points): 7.8 min on 16 vCPUs (AMD EPYC).", "Together these used 11 vCPU-hours."]}}